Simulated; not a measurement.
{"formula": "Tl2S", "space_group": "R3", "property": "relaxed structure and ground state", "method": {"name": "PBEsol", "program": "dft", "in_general": "The crystal is relaxed with density functional theory in a plane-wave PAW code, using PBEsol, a GGA functional, with spin. DFT starts from a learned potential's guess (PET-MAD or PET-OMat) where that lies near the starting structure, and from the starting structure too where the guess goes far. A few collinear magnetic orders are tried wherever a moment survives, and the relaxation keeps the starting symmetry unless such an order lowers it. All this is at 0 K, for perfectly ordered crystals, without zero-point energy, spin–orbit coupling, a Hubbard U or long-range dispersion forces.", "caveats": ["Spin–orbit coupling, which is left out, may narrow or close this gap. In our tests on 202 insulators with thallium, pooled over methods from PBE and r²SCAN to hybrids and G₀W₀, it took 0.15 eV off the gap in the median, and up to 1.0."]}, "values": {"volume_Å3_per_atom": 28.28, "density_g_per_cm3": 8.63, "formation_energy_eV_per_atom": -0.309, "band_gap_eV": 0.79, "least_direct_gap_eV": 0.95, "magnetic_order": "none"}, "structure": {"cell": {"a": 12.141, "c": 17.947}, "sites": [["Tl", "9b", 0.0761, 0.8738, 0], ["Tl", "9b", 0.092, 0.5599, 0.9804], ["Tl", "9b", 0.0943, 0.568, 0.3119], ["Tl", "9b", 0.1988, 0.4246, 0.8491], ["Tl", "9b", 0.2042, 0.0776, 0.8299], ["Tl", "9b", 0.2044, 0.0819, 0.4952], ["S", "3a", 0, 0, 0.1127], ["S", "3a", 0, 0, 0.3843], ["S", "3a", 0, 0, 0.7194], ["S", "9b", 0.0019, 0.659, 0.103], ["S", "9b", 0.0083, 0.3421, 0.7258]], "relaxed_in": "PBEsol", "starting_structure": "a measured one from the Crystallography Open Database", "before_relaxation": {"space_group": "R3", "cell": {"a": 12.15, "c": 18.19}, "sites": [["Tl", "9b", 0.0773, 0.8743, 0], ["Tl", "9b", 0.0935, 0.562, 0.9812], ["Tl", "9b", 0.0948, 0.5679, 0.3122], ["Tl", "9b", 0.1986, 0.426, 0.8494], ["Tl", "9b", 0.2045, 0.0791, 0.8298], ["Tl", "9b", 0.2066, 0.0821, 0.496], ["S", "3a", 0, 0, 0.1146], ["S", "3a", 0, 0, 0.3859], ["S", "3a", 0, 0, 0.7187], ["S", "9b", 0.0025, 0.663, 0.105], ["S", "9b", 0.0099, 0.3425, 0.7248]]}}, "measured": ["Measured at an unlisted temperature: a = 12.150 Å and c = 18.190 Å (Giester et al., Journal of Solid State Chemistry, 2002; COD 9012277). The relaxed volume is 1.5% smaller. In the measured cell, the relaxed fractional coordinates put every atom within 0.06 Å of its measured place."], "notes_on_the_results": {"notes": ["Relaxed Tl₂S: space group R3, 27 atoms in the primitive cell, 28.28 Å³ per atom, 8.63 g/cm³", "Neighbours: Tl1 and Tl5 have 3 S at 2.82 to 2.95 Å and 2 Tl at 3.50 to 3.61 Å [TlS₃, with angles of 88, 89, 90 and 91°]. Tl2 and Tl4 have 3 S at 2.84 to 2.99 Å and 4 Tl at 3.47 to 3.61 Å. Tl3 has 3 S (1 at 2.86, 1 at 2.87 and 1 at 3.03 Å) and 5 Tl at 3.50 to 3.60 Å. Tl6 has 3 S (1 at 2.83, 1 at 2.91 and 1 at 2.94 Å) and 3 Tl (1 at 3.57 and 2 at 3.60 Å). S1, S2, S3, S4 and S5 have 6 Tl at 2.82 to 3.03 Å [STl₆ octahedron, angles 72 to 109°].", "The strongest bonds, judged by their lengths, form layers, and the shortest contact between those is Tl–Tl at 3.47 Å.", "DFT ends in this structure both from the starting structure and from a learned potential's guess.", "Formation energy: −0.309 eV per atom, from hcp Tl (space group P6_3/mmc) and orthorhombic S₈ (space group Fddd).", "Magnetism: no moments survive from a start with parallel spins.", "Band gap (PBEsol): 0.79 eV, indirect, from Γ to a point near k = (0.35, 0.14, 0.63). The least direct gap is 0.95 eV, at a point near k = (0.14, 0.17, 0.38). Spin–orbit coupling, which is left out, may narrow or close this gap. In our tests on 202 insulators with thallium, pooled over methods from PBE and r²SCAN to hybrids and G₀W₀, it took 0.15 eV off the gap in the median, and up to 1.0. Here k is in the reciprocal axes of the conventional cell."]}, "run_times": {"this_calculation": ["The learned potential PET-MAD, first guess at the structure, which DFT may not use (27 atoms): 13 s on 4 vCPUs (AMD EPYC).", "PBEsol single point, 2 runs (27 atoms, 3×3×3 k-mesh, spin-polarised): 32 to 36 s each on 16 vCPUs.", "PBEsol relaxation, 3 runs (27 atoms): from 10 s (3×3×3 k-mesh, 5 steps) to 70 s (3×3×3 k-mesh, 9 steps) on 16 vCPUs, summing to 2.1 min.", "PBEsol single point with band energies, 5 runs (27 atoms, 32 k-points): from 10 s (bands at 15 k-points) to 25 s (bands at 53 k-points) on 16 vCPUs, summing to 90 s.", "Together these used 77 vCPU-minutes."]}}